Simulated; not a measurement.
{"formula": "CsTl2MnI8", "space_group": "P2/m", "property": "magnetic ground state among collinear orders", "method": {"name": "r²SCAN+U+rVV10 (U = 1.7 eV on Mn)", "program": "dft", "known_error": "On oxides and halides with a U in our tests, it told rightly whether a magnet has a net moment or is an antiferromagnet in 158 of 184, missed measured ordered moments by 0.3 μB on average, and gave an order to 10 of 11 that really have none. Its competing phases and elements may have used any of our builds. Put on one zero, their energies agreed within 0.13 meV per atom in nine of ten, but about one magnetic run in fifty ended in another state."}, "notes": ["The moments are spins alone, and a site's is that within a sphere whose radius is about 0.4 of its atom's shortest bond.", "The values with spin–orbit coupling rest on a further run, with no atom moved and the spins started along c. All the others leave it out.", "The polarisation is averaged over about 0.1 eV.", "Moments that are too large can reverse the polarisation's sign, as they do in iron."], "caution": "Some of these results are doubtful; see the notes after them.", "values": {"magnetic_order": "ferromagnetic", "kind_of_order_is_decided_in_this_method": false, "net_moment_μB_per_formula_unit": 4.67, "magnetisation_T": 0.12, "site_moments_μB": {"Mn": 4.52}, "spin_polarisation_at_fermi_level_percent": 24, "with_spin_orbit": {"sizes_of_spin_moments_μB": {"Mn": 4.53}, "net_spin_moment_μB_per_formula_unit": 4.94}, "without_it_on_the_same_k_points": {"sizes_of_spin_moments_μB": {"Mn": 4.53}, "net_spin_moment_μB_per_formula_unit": 4.95}, "list_of_orders": [{"order": "spins opposed in none of the Mn–Mn pairs at 6.71 Å, all at 6.81 Å and none at 10.46 Å", "energy_meV_per_magnetic_atom": -5.5}, {"order": "spins opposed in none of the Mn–Mn pairs at 6.71 Å, all at 6.81 Å and all at 10.46 Å", "energy_meV_per_magnetic_atom": -3.7}, {"order": "spins opposed in all of the Mn–Mn pairs at 6.71 Å, all at 6.81 Å and all at 10.46 Å", "energy_meV_per_magnetic_atom": -0.4}, {"order": "spins opposed in all of the Mn–Mn pairs at 6.71 Å, all at 6.81 Å and none at 10.46 Å", "energy_meV_per_magnetic_atom": -0.3}, {"order": "parallel spins", "energy_meV_per_magnetic_atom": 0}]}, "structure": {"cell": {"a": 6.642, "b": 6.856, "c": 10.579, "beta": 109.42}, "sites": [["Cs", "1a", 0, 0, 0], ["Tl", "2n", 0.3315, 0.5, 0.6924], ["Mn", "1c", 0, 0, 0.5], ["I", "2m", 0.3584, 0, 0.7574], ["I", "2n", 0.2514, 0.5, 0.0015], ["I", "4o", 0.1973, 0.2585, 0.3676]], "relaxed_in": "r²SCAN+U+rVV10 (U = 1.7 eV on Mn)", "starting_structure": "a calculated one from the Alexandria database"}, "ground_state": {"method": "r²SCAN+U+rVV10", "program": "dft", "energy_above_hull_meV_per_atom": 80}, "notes_on_the_results": {"notes": ["By their coarse meshes of k-points, the list's energies can be several meV off.", "The crystal's relaxation moved far from the starting structure.", "The magnetic order is undecided, since the lowest states are too close to rank with confidence. One of them has opposed spins and no net moment, and the values are for another.", "This is the lowest state found from 12 collinear starts. The list's distances and energies, per Mn, are from rougher runs with fewer k-points, on the structure to which parallel spins first relaxed. With the two compared states relaxed and with the full k-points, the best other state lies 3.4 meV per Mn higher. The list leaves out further states, from +0.5 up.", "The electrons with a U may settle in several states, and this is the lowest that a search found in this cell.", "The crystal comes out as a metal with its U, which suits insulators: a U favours moments, and an order of charges or orbitals that would open a gap can be missed."]}}